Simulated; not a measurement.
{"formula": "Rb2TaBr6", "space_group": "Fm-3m", "property": "refractive index and optical absorption", "method": {"name": "r²SCAN+rVV10 by independent particles, moved to HSE06's gap, without excitons, local fields, phonons or spin–orbit coupling", "program": "dft", "known_error": "We have no test on magnets, and in our tests on 54 other crystals with direct gaps over 1.2 eV, it missed the refractive index measured below the gap by 3% on average."}, "notes": ["Spin–orbit coupling, which is left out, may change the gap and this spectrum.", "The onsets share the error of HSE06's gap. In our one test on a magnet of a 4d or 5d metal HSE06's gap was about 2 eV wider than the measured one, and in 44 magnetic insulators of 3d metals it missed by 0.7 eV on average.", "Coordinates of k are in the reciprocal axes of the conventional cell.", "The remaining notes are on the crystal's structure and ground state.", "Without a U, the gap in r²SCAN+rVV10 of a compound with moments on an open d shell can be several times too narrow.", "r²SCAN+rVV10 can choose the wrong magnetic order, or give one to a crystal that really has none."], "caution": "Some of these results are doubtful; see the notes after them.", "structure": {"cell": {"a": 10.48}, "sites": [["Rb", "8c", 0.25, 0.25, 0.25], ["Ta", "4a", 0, 0, 0], ["Br", "24e", 0.2448, 0, 0]], "relaxed_in": "r²SCAN+rVV10", "starting_structure": "a calculated one, made by putting other elements into a structure from the Materials Project or the Crystallography Open Database and relaxing it with the learned potential PET-OMat"}, "values": {"refractive_index_at_long_wavelengths": 2.15, "electronic_permittivity": 4.61, "refractive_index_at_589_nm": 1.74, "abbe_number": null, "onset_of_direct_absorption_at_1_per_μm_eV": 1.38, "onset_above_band_gap_eV": 0.27, "onset_of_direct_absorption_at_10_per_μm_eV": 1.39, "direct_absorption_at_589_nm_per_μm": 0, "efficiency_of_an_ideal_solar_cell_0.5_μm_thick_by_direct_absorption_percent": 9.6}, "ground_state": {"method": "r²SCAN+rVV10", "program": "dft", "energy_above_hull_meV_per_atom": 0, "magnetic_order": "ferromagnetic"}, "notes_on_the_results": {"notes": ["Every transition is moved up by 0.93 eV, which makes the least direct gap 1.38 eV, as in HSE06. The band gap in HSE06 is 1.11 eV, and without phonons nothing is absorbed between the two.", "The transition across r²SCAN+rVV10's least direct gap, at a point near k = (0.59, 0.31, 0.31), is weak: its Kane energy 2|p|²/m is 0.07 eV, as a mean over polarisations. The first transition at that point whose mean Kane energy is 1 eV or more lies 2.64 eV higher. But absorption is strong just above that gap, so the transition across the least direct gap doesn't describe the edge.", "Up to 8 eV, the mean ε₂, smoothed by 0.1 eV, has peaks of 7.2 at 1.5 eV, 3.9 at 4.5 eV and 3.3 at 7.1 eV.", "The mean index rises by 0.3760 from 656 to 486 nm, for an Abbe number of 2.0, which doesn't count, since the crystal absorbs at or near those wavelengths.", "Sunlight (AM1.5G) offers 44.0 mA/cm² above the band gap of 1.11 eV, of which a film 500 nm thick on a mirror, with no reflection at its front, absorbs 13.2 by direct transitions. With only the radiative loss of a perfect absorber with that gap, a film's efficiency would be 9.6%. That is as uncertain as the absorption near the edge.", "The shift exceeds the gap that it corrects, so the strength of the absorption near the edge is uncertain. Where that absorption is strong, the index is uncertain too, even at long wavelengths. In a magnet one shift for all transitions is crude, and those within an ion's own shell, which colour many such crystals, are missing. Its magnetic order, with its orbitals, has less symmetry than the given structure, and so adds to any difference between polarisations. Domains, or warmth, would average that part out.", "The order of its spins splits polarisations that the given structure makes alike, so the spread of the onsets is unsure, and the birefringence may owe something to that order.", "The remaining notes are on the crystal's structure and ground state.", "A distortion to a lower symmetry strains the crystal by up to 0.9% and shifts atoms by up to 0.01 Å, which is averaged out in the structure that is given.", "The ground state leaves out spin–orbit coupling, which is strong on Ta, and can change or remove the moments, and with them the order and any gap."]}, "run_times": {"this_property": ["HSE06 single point with band energies (9 atoms, 3×3×3 k-mesh, bands at 5 k-points, spin-polarised): 18 s on 16 vCPUs (AMD EPYC).", "r²SCAN+rVV10 single point with independent-particle optics (9 atoms, 5×5×5 k-mesh, 93 bands, k·p interpolation between the k-points, spin-polarised): 85 s on 4 vCPUs (Intel Xeon).", "r²SCAN+rVV10 single point with independent-particle optics (9 atoms, 5×5×5 k-mesh, 1 k-point for the optics, 18 empty bands, spin-polarised): 74 s on 4 vCPUs (Intel Xeon).", "Together these used 15 vCPU-minutes."]}}